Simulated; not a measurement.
{"formula": "CdAsP", "space_group": "I2_12_12_1", "property": "band gap under pressure", "method": {"name": "r²SCAN, from cells of slightly less and more volume with the shape and atoms relaxed, at 0 K", "program": "dft", "known_error": "In our tests of r²SCAN on nine mostly stiff crystals without moments, the gap's dE/d ln V was on average 1.0 eV from the measured one and its dE/dP 7 meV per GPa, though a soft crystal's error per GPa can be many times that."}, "caution": "Some of these results are doubtful; see the notes after them.", "values": {"gap_slope_with_pressure_meV_per_GPa": 20.4, "gap_slope_with_log_volume_eV": -0.94, "least_direct_gap_slope_with_log_volume_eV": -1.36, "hydrostatic_bulk_modulus_GPa": 45.9}, "structure": {"cell": {"a": 4.594, "b": 7.627, "c": 8.175}, "sites": [["Cd", "4a", 0.1351, 0, 0.25], ["As", "4b", 0.25, 0.5579, 0], ["P", "4c", 0, 0.25, 0.6711]], "relaxed_in": "r²SCAN", "starting_structure": "a calculated one from the Materials Project"}, "ground_state": {"method": "r²SCAN", "program": "dft", "energy_above_hull_meV_per_atom": 30, "band_gap_eV": 0.83, "magnetic_order": "none"}, "notes_on_the_results": {"notes": ["With 2% less and more volume (steps of 0.02 in ln V), and the shape and atoms relaxed, the pressure changes by +0.96 and −0.88 GPa, which is a bulk modulus of 45.9 GPa. Each 1% of volume changes a by 0.19%, b by 0.59% and c by 0.22%.", "The r²SCAN gap changes by +17 meV when squeezed and by −20 meV when stretched, so dE/d ln V is −0.94 eV and dE/dP is 20.4 meV per GPa.", "The least direct gap changes by +28 meV when squeezed and by −27 meV when stretched, so its dE/d ln V is −1.36 eV and its dE/dP is 29.7 meV per GPa.", "A slope of under 1 eV in the volume is within the method's error, so even its sign is unsure.", "The remaining notes are on the crystal's structure and ground state.", "At its size, the gap in r²SCAN is typically 20 to 40% too narrow, by our tests, and can be under half the real one."]}, "run_times": {"this_property": ["r²SCAN relaxation in a fixed cell, 6 runs (6 atoms, 288 k-points): from 19 s (2 steps) to 40 s (4 steps) on 4 vCPUs (AMD EPYC), summing to 3.1 min.", "r²SCAN single point with band energies, 3 runs (6 atoms, 160 k-points, bands at 48 k-points): 12 to 14 s each on 4 vCPUs (AMD EPYC), summing to 38 s.", "Together these used 15 vCPU-minutes."]}}